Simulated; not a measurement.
{"material": "amorphous SiO₂/largely crystalline HfO₂ with an oxide layer of Sm", "family": "dipole layers between amorphous silica and largely crystalline hafnia", "design": {"dopant": "Sm", "codopant": null, "share": 50}, "added_cations_1e14_per_cm2": {"Sm": 7.26}, "method": "Learned potentials made this structure. NEP89 quenched the two films, and PET-MAD relaxed them, and then, with every mass set to 25 u, melted the middle of the stack at 5000 K, held it at 3200 K for 4.5 ps, cooled it to 1400 K in 9 ps and then to 100 K, and relaxed it. r²SCAN in our DFT code at 500 eV (PAW, Γ point, dipole correction) then relaxed it for up to 12 steps, towards 0.12 eV/Å. Atoms tagged 0 stayed where the potentials put them, and those tagged 2 moved as one body. The undoped stacks' and crystalline oxides' values were calculated beforehand in our DFT code, with the same PAW files. A threshold shift is the vacuum step of a blank, which is the same stack with a layer of HfO₂, less this stack's. The learned potential is poor for open 4f shells, so it melted Y in place of Sm, and only the DFT relaxation tells the two apart. There Sm is trivalent, with its 4f electrons held in the core, so their levels are left out of the gap.", "check_against_measurements": "This method missed its check: for six elements, differences between mean shifts were 0.32 V off, where 0.25 was allowed and predicting no change gives 0.44. That supports a large change's direction, and not its size. The other quantities are unchecked. No measured shift was compared for Sm.", "limits": "There is no silicon channel, gate metal or fixed charge, and the layer was put at the interface by hand. The potentials have no explicit long-range electrostatics. PET-MAD's energies favour large dipoles more than r²SCAN's do, so it probably exaggerates differences between layers. The slab's free faces can set its gap. The melt's height is fixed by an assumed volume for each oxide, which the added thickness mostly repeats.", "note": "This is one small glass. Its step scatters from glass to glass by 0.6 to 1.2 V, depending on the layer, so only the mean of many is a prediction. A state's shares are as our DFT code divides it among the atoms, and another division would give other shares.", "caution": "Some of these results are doubtful; see the notes after them.", "zero_of_the_shifts": "The blank only adds HfO₂ to HfO₂, which should shift nothing, yet its vacuum step lies 0.26 ± 0.05 V from that of the stack with no layer, for an unknown cause. So the zero of these shifts is unsure by about that much, and those from the blank were mostly more negative than the measured ones.", "threshold_shift_of_all_cells_V": {"mean": -0.612, "standard_error": 0.08, "cells": 127, "mean_from_the_stack_with_no_layer": -0.344}, "r2SCAN": {"vacuum_step_hafnia_less_silica_eV": -1.643, "slab_gap_eV": 4.152, "highest_filled_state_shares": {"O": 0.95, "Si": 0.01, "Hf": 0.02, "Sm": 0.02}, "lowest_empty_state_shares": {"O": 0.38, "Si": 0.0, "Hf": 0.61, "Sm": 0.0}, "threshold_shift_V": 0.15, "largest_force_left_eV_per_angstrom": 0.098, "dopants": {"Sm": {"effective_coordination_number": 5.32, "oxygen_bond_angstrom": 2.321, "share_of_its_oxygens_on_Si": 0.31, "share_of_its_oxygens_on_Hf": 0.66}}, "Si_O_Si_bridges": 44, "oxygens_on_one_Si": 8, "O_O_bonds": 0}, "HSE06_on_that_structure": {"vacuum_step_hafnia_less_silica_eV": -1.782, "slab_gap_eV": 5.191}, "structure_from_the_learned_potentials": {"cell_angstrom": [10.5, 10.5, 29.0], "elements": "O Si Si O O Si Si O O Si O O Si O O O O O Si O O O O O O O O O Si O O Si O O O Si Si O O O Si O O O Si O O Si O O Si Si Si O Si O O O O Si O O Si Si Si O Si Si O O O O Hf Hf O Hf Hf O O O Hf Hf O O O O O O O O O O Hf O O O Hf Hf Hf O O O O O O Hf O Hf O O O O O O O O O Hf Hf Hf O O O Hf O O O Hf O O Hf Hf Hf O O Hf O O Hf O O Hf O Hf O O O O O Sm Sm O O Sm O Sm O Sm O Sm O Sm Sm O", "tags": "10001011111010010011000010101010111011110000100001011100011010100010011012111211221212221212222112122111222112121122222121111112121121222211112211111111111111111111", "positions_angstrom": [[1.222, 0.317, 12.367], [2.773, 7.508, 5.916], [5.548, 6.995, 6.72], [3.584, 1.217, 7.661], [2.545, 1.353, 10.23], [3.217, 6.475, 8.426], [10.257, 4.966, 10.446], [2.362, 2.641, 12.626], [4.559, 10.29, 9.807], [5.006, 10.151, 11.379], [7.559, 2.609, 9.08], [2.497, 7.604, 7.516], [2.479, 1.205, 11.859], [8.548, 8.969, 5.758], [0.393, 4.509, 6.495], [1.488, 8.233, 12.077], [6.854, 7.806, 7.232], [10.115, 5.268, 8.858], [3.864, 1.174, 9.26], [4.864, 8.585, 11.772], [9.142, 8.653, 8.328], [6.147, 5.694, 5.958], [2.276, 0.732, 5.529], [8.913, 0.657, 7.295], [0.981, 4.013, 10.943], [10.33, 0.14, 5.151], [9.462, 9.583, 11.811], [8.212, 4.478, 7.202], [0.407, 9.429, 12.612], [4.796, 1.503, 5.379], [8.963, 4.346, 11.236], [2.027, 4.667, 6.448], [2.769, 6.68, 10.016], [10.332, 0.169, 9.668], [4.894, 2.326, 9.68], [0.05, 9.358, 8.749], [6.08, 3.362, 9.302], [3.89, 0.509, 12.323], [6.363, 0.33, 11.884], [10.337, 3.206, 13.194], [6.69, 4.342, 6.659], [7.545, 0.778, 5.035], [4.416, 7.71, 5.764], [2.776, 3.269, 6.039], [9.089, 0.255, 10.713], [5.593, 3.934, 7.801], [2.401, 5.958, 5.48], [9.656, 5.201, 7.31], [9.346, 6.672, 6.699], [9.09, 1.666, 11.465], [8.824, 0.057, 5.763], [1.25, 3.84, 12.567], [1.428, 7.368, 10.682], [0.97, 8.369, 9.549], [1.202, 10.078, 5.856], [2.55, 5.073, 7.937], [4.798, 6.534, 8.08], [0.176, 6.406, 11.041], [1.592, 5.138, 13.426], [6.364, 1.635, 5.792], [6.111, 4.371, 10.536], [6.475, 1.238, 7.374], [8.98, 3.049, 12.275], [3.366, 1.736, 6.146], [7.773, 1.135, 8.357], [0.888, 9.844, 7.447], [5.023, 7.986, 13.288], [8.456, 7.984, 7.024], [6.737, 3.186, 5.547], [5.775, 6.555, 13.267], [7.838, 0.146, 9.654], [1.851, 8.677, 5.263], [4.423, 3.351, 19.878], [4.59, 2.198, 23.539], [10.213, 7.386, 19.098], [8.3, 3.389, 19.948], [1.129, 8.664, 19.777], [2.839, 1.05, 23.963], [6.592, 1.598, 16.147], [5.73, 9.151, 14.241], [2.837, 10.116, 22.436], [6.342, 10.114, 22.434], [9.869, 4.65, 20.362], [4.59, 3.451, 21.958], [1.152, 10.095, 18.305], [6.342, 8.741, 23.904], [9.84, 8.74, 23.916], [8.101, 8.703, 21.953], [6.066, 7.181, 19.699], [2.838, 6.302, 23.965], [6.294, 9.907, 19.95], [4.59, 0.726, 22.149], [9.837, 4.86, 22.44], [8.089, 5.979, 22.145], [6.341, 1.049, 23.962], [2.89, 9.851, 20.327], [6.368, 0.354, 17.99], [4.589, 7.449, 23.536], [2.922, 5.944, 17.674], [1.082, 8.703, 21.953], [8.092, 3.453, 21.956], [9.909, 9.842, 20.281], [4.28, 9.789, 18.078], [4.908, 1.83, 18.535], [1.089, 0.73, 22.147], [2.836, 4.862, 22.443], [4.588, 5.976, 22.15], [1.108, 3.53, 19.823], [7.772, 1.958, 18.544], [6.341, 3.491, 23.911], [1.059, 4.959, 18.203], [8.092, 0.73, 22.144], [2.783, 2.139, 19.986], [2.986, 1.598, 16.524], [1.088, 3.452, 21.96], [2.835, 8.742, 23.904], [6.34, 6.301, 23.963], [8.092, 2.196, 23.538], [6.34, 4.863, 22.44], [6.295, 5.706, 18.202], [4.591, 8.701, 21.953], [4.475, 4.573, 18.299], [2.832, 7.428, 19.311], [8.062, 3.054, 16.731], [10.032, 7.076, 16.046], [4.867, 6.814, 17.265], [9.914, 2.138, 20.027], [8.091, 7.449, 23.536], [7.63, 3.035, 13.17], [9.835, 3.489, 23.914], [9.952, 0.802, 18.495], [2.871, 0.868, 18.387], [1.086, 7.45, 23.537], [2.819, 4.63, 20.339], [9.836, 6.297, 23.965], [9.84, 10.111, 22.438], [9.839, 1.046, 23.965], [1.087, 5.977, 22.149], [4.528, 8.553, 19.761], [1.104, 2.218, 18.211], [9.63, 1.637, 16.638], [9.774, 5.928, 17.598], [2.839, 3.491, 23.915], [1.089, 2.196, 23.542], [8.5, 9.889, 17.987], [3.582, 7.82, 14.085], [6.484, 4.371, 16.539], [2.782, 4.499, 16.211], [6.409, 9.333, 16.732], [5.949, 4.517, 12.657], [1.467, 7.113, 14.472], [7.9, 7.033, 17.672], [8.239, 4.566, 18.321], [8.133, 8.379, 19.659], [0.142, 8.95, 14.115], [1.04, 3.098, 16.227], [5.045, 3.01, 14.041], [4.401, 8.562, 16.083], [2.388, 7.392, 16.468], [8.422, 8.612, 16.164], [9.658, 4.276, 16.248], [4.598, 3.194, 16.19], [6.143, 1.176, 13.816], [6.352, 4.3, 20.177]]}, "structure_after_r2SCAN": {"cell_angstrom": [10.5, 10.5, 29.0], "elements": "O Si Si O O Si Si O O Si O O Si O O O O O Si O O O O O O O O O Si O O Si O O O Si Si O O O Si O O O Si O O Si O O Si Si Si O Si O O O O Si O O Si Si Si O Si Si O O O O Hf Hf O Hf Hf O O O Hf Hf O O O O O O O O O O Hf O O O Hf Hf Hf O O O O O O Hf O Hf O O O O O O O O O Hf Hf Hf O O O Hf O O O Hf O O Hf Hf Hf O O Hf O O Hf O O Hf O Hf O O O O O Sm Sm O O Sm O Sm O Sm O Sm O Sm Sm O", "tags": "10001011111010010011000010101010111011110000100001011100011010100010011012111211221212221212222112122111222112121122222121111112121121222211112211111111111111111111", "positions_angstrom": [[1.373, 0.31, 12.343], [2.773, 7.508, 5.916], [5.548, 6.995, 6.72], [3.584, 1.217, 7.661], [2.634, 1.127, 10.116], [3.217, 6.475, 8.426], [10.375, 4.896, 10.417], [2.751, 2.514, 12.37], [4.814, 10.301, 9.592], [5.273, 10.082, 11.144], [7.577, 2.591, 9.083], [2.497, 7.604, 7.516], [2.698, 1.017, 11.728], [8.548, 8.969, 5.758], [0.393, 4.509, 6.495], [1.54, 8.237, 12.028], [6.854, 7.806, 7.232], [10.115, 5.268, 8.858], [3.988, 1.149, 9.198], [5.286, 8.483, 11.396], [9.142, 8.653, 8.328], [6.147, 5.694, 5.958], [2.276, 0.732, 5.529], [8.913, 0.657, 7.295], [1.14, 3.908, 10.723], [10.33, 0.14, 5.151], [9.542, 9.573, 11.796], [8.212, 4.478, 7.202], [0.505, 9.457, 12.566], [4.796, 1.503, 5.379], [9.181, 4.255, 11.385], [2.027, 4.667, 6.448], [2.806, 6.689, 10.012], [10.399, 0.166, 9.682], [4.895, 2.379, 9.701], [0.05, 9.358, 8.749], [6.108, 3.373, 9.285], [4.058, 0.23, 12.125], [6.566, 0.376, 11.635], [10.865, 3.032, 13.08], [6.69, 4.342, 6.659], [7.545, 0.778, 5.035], [4.416, 7.71, 5.764], [2.776, 3.269, 6.039], [9.136, 0.242, 10.702], [5.593, 3.934, 7.801], [2.401, 5.958, 5.48], [9.656, 5.201, 7.31], [9.346, 6.672, 6.699], [9.182, 1.628, 11.514], [8.824, 0.057, 5.763], [1.669, 3.717, 12.271], [1.459, 7.343, 10.654], [0.906, 8.295, 9.532], [1.202, 10.078, 5.856], [2.55, 5.073, 7.937], [4.798, 6.534, 8.08], [0.295, 6.303, 11.085], [2.06, 4.994, 13.105], [6.364, 1.635, 5.792], [6.278, 4.442, 10.442], [6.475, 1.238, 7.374], [9.387, 2.943, 12.407], [3.366, 1.736, 6.146], [7.773, 1.135, 8.357], [0.888, 9.844, 7.447], [5.421, 7.95, 12.936], [8.456, 7.984, 7.024], [6.737, 3.186, 5.547], [6.337, 6.641, 13.064], [7.924, 0.125, 9.616], [1.851, 8.677, 5.263], [5.006, 3.456, 19.459], [5.178, 2.309, 23.095], [10.822, 7.492, 18.65], [8.862, 3.466, 19.494], [1.713, 8.765, 19.329], [3.426, 1.16, 23.519], [7.078, 1.707, 15.88], [6.024, 9.213, 13.812], [3.424, 10.226, 21.992], [6.93, 10.225, 21.99], [10.404, 4.757, 19.903], [5.177, 3.562, 21.513], [1.726, 10.168, 17.84], [6.929, 8.852, 23.46], [10.427, 8.851, 23.471], [8.688, 8.814, 21.509], [6.58, 7.261, 19.22], [3.425, 6.413, 23.52], [6.861, 10.01, 19.604], [5.177, 0.837, 21.704], [10.425, 4.971, 21.996], [8.677, 6.09, 21.7], [6.928, 1.16, 23.518], [3.449, 9.998, 19.882], [6.954, 0.444, 17.574], [5.177, 7.559, 23.092], [3.452, 5.995, 17.356], [1.669, 8.813, 21.509], [8.679, 3.564, 21.512], [10.522, 9.974, 19.839], [4.912, 9.897, 17.731], [5.466, 1.937, 18.144], [1.676, 0.841, 21.703], [3.424, 4.973, 21.998], [5.176, 6.087, 21.706], [1.68, 3.607, 19.359], [8.388, 2.022, 18.102], [6.928, 3.601, 23.466], [1.634, 5.114, 17.923], [8.679, 0.84, 21.7], [3.334, 2.263, 19.546], [3.613, 1.478, 16.068], [1.676, 3.562, 21.516], [3.423, 8.853, 23.46], [6.927, 6.412, 23.519], [8.679, 2.307, 23.094], [6.927, 4.974, 21.995], [6.861, 5.81, 17.706], [5.178, 8.812, 21.509], [5.055, 4.662, 17.868], [3.429, 7.548, 18.93], [8.627, 3.138, 16.201], [10.575, 6.977, 15.673], [5.413, 6.861, 16.774], [10.513, 2.249, 19.567], [8.678, 7.559, 23.091], [8.264, 2.98, 13.56], [10.423, 3.599, 23.47], [10.516, 0.902, 18.049], [3.434, 0.933, 18.004], [1.674, 7.56, 23.093], [3.418, 4.742, 19.893], [10.424, 6.408, 23.521], [10.427, 10.221, 21.994], [10.427, 1.156, 23.521], [1.674, 6.088, 21.705], [5.121, 8.665, 19.383], [1.683, 2.294, 17.708], [10.151, 1.628, 16.137], [10.337, 5.921, 17.272], [3.427, 3.602, 23.471], [1.676, 2.306, 23.098], [9.033, 9.991, 17.587], [3.983, 7.718, 13.68], [7.085, 4.512, 16.012], [3.212, 4.582, 15.857], [6.961, 9.515, 16.198], [6.619, 4.556, 12.578], [1.891, 6.963, 14.229], [8.477, 7.07, 17.285], [8.787, 4.586, 17.833], [8.709, 8.427, 19.244], [0.247, 9.06, 14.08], [1.572, 2.94, 15.509], [5.477, 2.989, 13.69], [4.812, 8.692, 15.716], [2.854, 7.451, 16.19], [9.063, 8.701, 15.695], [10.304, 4.287, 15.857], [5.109, 3.272, 15.893], [6.513, 1.043, 13.694], [6.936, 4.399, 19.746]]}, "notes_on_the_results": {"known_limit": "Where our DFT code holds a lanthanide's 4f shell in the core, it uses pslibrary's PAW files with an added f projector. That projector was set by agreement with VASP, so a repeat in VASP isn't wholly independent. "}, "run_times": ["melt and quench of 2 cells with the learned potential PET-MAD, 64 runs (164 atoms): 2,172 to 5,386 s each on 4 vCPUs (AMD EPYC, Intel Xeon).", "r²SCAN relaxation in our DFT code, 128 runs (164 atoms): 154 to 1,190 s each on 16 vCPUs (AMD EPYC, Intel Xeon).", "HSE06 single point in our DFT code, 4 runs (164 atoms): 457 to 624 s each on 16 vCPUs (AMD EPYC)."]}